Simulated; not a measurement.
{"formula": "SrGa2P2", "space_group": "P2/m", "property": "effective masses", "method": {"name": "r²SCAN without spin–orbit coupling or phonons, as the bare bands' conductivity masses, averaged over each edge's carriers at 300 K", "program": "The DFT code and BoltzTraP2 26.3.1", "known_error": "In our tests against HSE06 with spin–orbit coupling, r²SCAN's mean masses were 8% off for the electrons of 12 semiconductors and 13% off for the holes of nine, which were mostly too light."}, "notes": ["A carrier's mass is the harmonic mean over directions.", "The distance to the next band is the least at one k-point, among the states within 0.1 eV of the edge.", "Coordinates of k are in the reciprocal axes of the conventional cell."], "values": {"electron_mass_mₑ": 0.34, "electron_masses_by_direction_mₑ": {"along b": 0.14, "at 2° from a": 0.89, "at 2° from the normal to the ab plane": 1.6}, "electron_density_of_states_mass_mₑ": 0.6, "effective_density_of_conduction_states_at_300_K_per_cm3": 1.2e+19, "conduction_bottom_at": "Γ", "distance_to_the_next_conduction_band_eV": 0.17, "hole_mass_mₑ": 0.43, "hole_masses_by_direction_mₑ": {"at 12° from a": 0.22, "along b": 0.67, "at 12° from the normal to the ab plane": 1.2}, "hole_density_of_states_mass_mₑ": 0.51, "effective_density_of_valence_states_at_300_K_per_cm3": 9.2e+18, "valence_top_at": "zone-boundary point k = (0.5, 0, −0.5)", "distance_to_the_next_valence_band_eV": 0.44}, "structure": {"cell": {"a": 9.408, "b": 3.916, "c": 12.215, "beta": 96.23}, "sites": [["Sr", "1a", 0, 0, 0], ["Sr", "1g", 0.5, 0, 0.5], ["Sr", "2n", 0.1963, 0.5, 0.2786], ["Ga", "2m", 0.111, 0, 0.5659], ["Ga", "2m", 0.3975, 0, 0.0548], ["Ga", "2n", 0.1986, 0.5, 0.8269], ["Ga", "2n", 0.3998, 0.5, 0.7217], ["P", "2m", 0.0586, 0, 0.759], ["P", "2m", 0.4468, 0, 0.2538], ["P", "2n", 0.244, 0.5, 0.0246], ["P", "2n", 0.2609, 0.5, 0.5396]], "relaxed_in": "r²SCAN", "starting_structure": "a calculated one from the Open Quantum Materials Database"}, "ground_state": {"method": "r²SCAN", "program": "dft", "energy_above_hull_meV_per_atom": 0, "magnetic_order": "none"}, "notes_on_the_results": {"notes": ["The remaining notes are on the crystal's structure and ground state.", "At its size, the gap in r²SCAN is typically 20 to 40% too narrow, by our tests, and can be under half the real one."]}, "run_times": {"this_property": ["r²SCAN single point with band energies, 6 runs (20 atoms, 60 k-points): from 11 s (bands at 39 k-points) to 37 s (bands at 253 k-points) on 16 vCPUs (AMD EPYC), summing to 2.7 min.", "BoltzTraP2, band interpolation and Boltzmann transport (20 atoms, 5 bands, 731 irreducible k-points): 17 s on 4 vCPUs (Intel Xeon).", "Together these used 44 vCPU-minutes."]}}